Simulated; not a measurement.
{"title": "A matched pair for the selective deposition of HfO₂: HfCl₄, with SiMe₂(nOct)(NMe₂) as the inhibitor, on W(110) and on SiO₂", "precursor": "HfCl₄ [hafnium tetrachloride]", "inhibitor": "SiMe₂(nOct)(NMe₂) [(dimethylamino)dimethyl(octyl)silane]", "co-reactant": "H₂O [water]", "series": ["Selective deposition: HfCl₄ [hafnium tetrachloride], after each inhibitor, on two surfaces. The first is bare W(110), and the second is amorphous SiO₂ with 4.1 OH per nm²"], "method": "Plane-wave PAW DFT, on periodic slabs. Learned potentials quenched any glass and proposed the poses and paths, and r²SCAN+rVV10 refined the lowest, so it gives the structures, bond lengths and charges. The other functionals' energies are single points on those structures, with hybrids only where the slab has a gap. A lower pose or path may exist, and only a few sorts of first reaction were searched. On a layer those were up to three sorts at what is left of the surface, and one attack on the inhibitor.", "known_errors": "Such calculations failed our test of whether they predict a measured selectivity. A kinetic rule, which we fixed beforehand, turned their energies into a call of growth on one surface, on the other, or with no selectivity. It was right for 22 of 50 published cases (44%), where always saying “no selectivity” is right for 25. Of the 25 selective cases it got 6 and had 3 backwards, and it called 9 of the other 25 selective. Where all the functionals agreed it was right for 19 of 38. On 24 further cases it got 11, as does that same guess. This tests the slabs, the energies and that rule together, and says nothing of any one energy's accuracy. The simpler comparisons of rates that are given here weren't tested themselves, and neither they nor the methods' agreement should be read as a forecast of whether or where a film grows. Each surface is one small, ideal patch, which is taken to stay as it is. A rate is that of the most reactive site that was found, however scarce, so a face with few such sites can seem as reactive as one with many. Steps, grain boundaries, dirt, later reactions, the precursor's decomposition in the gas and the growth of nuclei are left out, so a ratio of first steps' rates isn't a film's selectivity. This method's transition states missed our check against measurements: r²SCAN+rVV10 put 18 of 19, mostly of small molecules on silicon and metals, lower against the gas than experiments do, and was off by 0.38 eV on average (76% of their mean size, or 3.7 decades in a rate at 250 °C), and rev-vdW-DF2 by 0.30 eV (59%). A second check judged r²SCAN+rVV10's mean errors by pass marks that we fixed beforehand. Its measurements are mostly of small molecules, and its desorptions mostly of weakly bound ones, near 200 K. The 55 free-energy barriers to desorption from metals were 22% off, mostly too high, which passes, but is no better than guessing one value for all (rev-vdW-DF2 was 30% off, mostly too low, and misses). Without Au and Ag r²SCAN+rVV10's error is 32%, which would miss. The 31 on bare oxides and graphite were 18% off, which passes (rev-vdW-DF2 was 29% off, and misses). The 20 prefactors of desorption were 1.5 decades off, mostly too high, which only just passes, but is no better than guessing one value for all. The 16 free-energy barriers to a first reaction on metals were 26% off, mostly too low, which misses (rev-vdW-DF2 was 26% off, mostly too low, and misses). The 14 free-energy barriers to a layer's decomposition on metals were 51% off, mostly too high, which misses, and is no better than guessing one value for all (rev-vdW-DF2 was 50% off, and misses). The worst was four times too high, in a perfect layer that left its fragments no free site, and 3 more layers gave no value. The 10 chances that a precursor reacts at a collision were 4.2 decades off, too high in 8, which misses, and is no better than guessing one value for all (rev-vdW-DF2 was 4.0 decades off, too high in 8, and misses). About half of those references are our estimates from the dose that saturates a face, whereas the calculation is for its best site. The 12 chances that H₂ or CH₄ reacts at a collision with a metal were 1.6 decades off, too high in 12, which passes (rev-vdW-DF2 was 1.0 decades off, too high in 10, and passes). The 43 full layers' densities were 27% off, which misses. On metals the outcome was right for 42 of 43 molecules that react on heating, and 18 of 27 that leave whole, which misses. Another 5 of its slowest cases hadn't ended. No rate was checked for a precursor of Mo, Ru or Hf, on a native oxide, or for any precursor on a layer. The SiO₂ slab isn't in its lowest form. The values here count from the slab as it was prepared, unless they say otherwise.", "definitions": "Energies are electronic ones, in eV, with no zero-point term. A binding energy, a top and a reaction energy count from the surface and the molecule apart, and are negative where they lie lower. A reaction's top is its highest saddle, or what stands in for one, and its products may lie higher still. Its barrier is that top above the whole molecule's bound state, as it's given. No barrier was searched between that state and the gas or a path's start, so the desorption barrier is taken as the binding's size. A reaction's values are those of the site where its path was followed, and its product may lie lower at another. A table of the fastest reaction's rates takes each method's own fastest at each temperature. But on a layer each reaction's way in from the gas was followed too, and gives the top where it's the harder step. A layer's loss counts from the intact layer, with any co-reactant apart. It's that of one of the better-held molecules, so a weaker one may go sooner, and the last ones later. A method that has no value for it is given r²SCAN+rVV10's in the fates. Those and the uptakes are a freshly dosed layer's, before any co-reactant. A star marks what is bound to the surface, and ·H a molecule or ligand that has taken up a hydrogen.", "rates": {"about": "Rates are by transition-state theory, from each named method's energies on r²SCAN+rVV10's structures, with a value for each temperature. The spread is the range of the methods' logarithms. rev-vdW-DF2 and optB88-vdW are close kin, so their agreement shows little. Gases are ideal, with their translation, rigid rotation, symmetry number and spin. Calculated vibrations are r²SCAN+rVV10's harmonic ones, of the whole molecule and of the surface's light atoms that it engages. A small imaginary one counts as real, and any under 50 cm⁻¹ is raised to that. Vibrations from the clean face are r²SCAN+rVV10's harmonic ones for the same sort of state without the inhibitor, so they leave out any entropy that crowding takes. Estimated vibrations come from a rule of ours, which turns a gas's rigid motions into soft vibrations and is fitted to calculated ones, so their prefactors are only typical ones. On 919 calculated states, most of them outside that fit, it misses the free energy's thermal part by 12% on average (about 13-fold in a rate at 280 °C), and by far more with bulky ligands, so it's shifted to match a like calculated state where there is one. Every site is taken to cover 0.2 nm², to match the calculated one, to ignore its neighbours and to trap each molecule that strikes it while it's empty. Desorption follows from that by detailed balance. “At once” marks a constant over kT/h, about 10¹³ s⁻¹, where this theory fails and no spread is given. A reaction's rate is how fast an unreacted site is converted for good, if that were its only reaction. A product can fall back until its by-product leaves, or until a further step uses it up, which is assumed to take a second. Only the time that a site spends unreacted is counted, so a rate can exceed that step's. A reaction with no barrier, whose product lies below the bound molecule, is taken straight from the gas, with no wait as that molecule, so its rate is an upper limit. A layer's group that leaves as a molecule counts as lost only once it's in the gas. An H atom that splits off an arriving molecule on a metal is assumed not to return. The rate includes the wait for a molecule, so it can't exceed the collisions, and methods that all reach that limit may still differ on the barrier. Tunnelling, other conformers and a weakly bound molecule's free gliding are left out, so the spread isn't the whole error. These are single steps on an ideal face, and not rates of growth.", "celsius": [150, 250, 350], "pressures_Pa": {"precursor": 10, "inhibitor": 100, "co-reactant": 100}}, "surfaces": {"W(110)": {"is": "bare W(110)", "work_function_eV": {"r²SCAN+rVV10": 4.99}}, "SiO₂": {"is": "amorphous SiO₂ with 4.1 OH per nm²", "note": "This is one patch of 1.5 nm² of one glass, whose sites differ from each other and from other patches'. It has strained small rings, and hollows about 5 Å deep.", "slab's_band_edges_from_the_vacuum_eV": {"r²SCAN+rVV10": {"highest_filled": -8.15, "lowest_empty": -1.93}, "HSE06-D3(BJ)": {"highest_filled": -9.09, "lowest_empty": -1.75}}}}, "precursor_on_the_clean_surfaces": {"W(110)": {"cell": "1.13 nm², 64 atoms before the gas, 3×3 k-points and 510 eV", "whole_molecule": {"held_by": "4 bonds between its Hf and the face's W and 3 bonds between its Cl and the face's W", "shortest_distances_Å": {"its Hf to the face's W": 2.76, "its Cl to the face's W": 2.51}, "its_most_stretched_bond": "Hf–Cl, by 10%", "bader_charge_of_the_bound_molecule_e": -0.65, "binding_energy_eV": {"r²SCAN+rVV10": -3.09, "rev-vdW-DF2": -2.74, "optB88-vdW": -2.7, "spread": "0.39 eV (13%)"}, "vibrations": "calculated", "desorption": {"log10_prefactor_per_second_at_250_C": 17.4, "log10_rate_constant_per_second": {"r²SCAN+rVV10": [-18.1, -11.3, -6.7], "rev-vdW-DF2": [-14.0, -8.0, -3.9], "optB88-vdW": [-13.5, -7.6, -3.6], "spread": [4.6, 3.7, 3.1]}}}, "fastest_reaction_by_r²SCAN+rVV10_at_250_C": {"equation": "HfCl₄ → HfCl₃* + Cl*", "doubts": ["Some of these results are doubtful; see the notes after them."], "sort": "scission of its Hf–Cl bond", "lengths_at_its_top_Å": {"Hf–Cl, parting": 3.27}, "bader_charge_of_the_gas's_atoms_at_its_end_e": -1.16, "reaction_energy_eV": {"rev-vdW-DF2": -2.66, "optB88-vdW": -2.48}, "vibrations": "calculated", "log10_prefactor_per_second_at_250_C": 12.2, "notes_on_the_results": {"doubts": ["By r²SCAN+rVV10 at 250 °C its product mostly falls back, so its rate rests on the assumed further step, and would be higher if that is quicker, as when its parts move apart on the metal or one of them desorbs."]}}}, "SiO₂": {"cell": "1.45 nm², 101 atoms before the gas, 1×1 k-points and 540 eV", "whole_molecule": {"held_by": "2 bonds between its Hf and the face's O and 2 hydrogen bonds between its Cl and the face's H", "shortest_distances_Å": {"its Hf to the face's O": 2.32, "its Cl to the face's H": 2.36}, "its_most_stretched_bond": "Hf–Cl, by 6%", "bader_charge_of_the_bound_molecule_e": -0.04, "binding_energy_eV": {"r²SCAN+rVV10": -1.32, "rev-vdW-DF2": -1.03, "optB88-vdW": -1.28, "HSE06-D3(BJ)": -1.36, "ωB97M-V": -1.44, "spread": "0.41 eV (31%)"}, "vibrations": "calculated", "desorption": {"log10_prefactor_per_second_at_250_C": 17.4, "log10_rate_constant_per_second": {"r²SCAN+rVV10": [3.0, 5.7, 7.6], "rev-vdW-DF2": [6.4, 8.5, 9.9], "optB88-vdW": [3.5, 6.2, 8.0], "HSE06-D3(BJ)": [2.5, 5.4, 7.3], "ωB97M-V": [1.6, 4.6, 6.7], "spread": [4.8, 3.9, 3.2]}}}, "fastest_reaction_by_r²SCAN+rVV10_at_250_C": {"equation": "O–H* + HfCl₄ → O–HfCl₃* + HCl", "sort": "exchange of its Cl with the face's O–H", "lengths_at_its_top_Å": {"O–H, parting": 1.39, "H–Cl, forming": 1.43, "Hf–O, forming": 2.1}, "reaction_energy_with_the_by_product_in_the_gas_eV": {"r²SCAN+rVV10": -0.56, "rev-vdW-DF2": -0.43, "optB88-vdW": -0.59, "HSE06-D3(BJ)": -0.66, "ωB97M-V": -0.67, "spread": "0.24 eV (43%)"}, "desorption_barrier_of_the_by_product_eV": {"r²SCAN+rVV10": 0.5, "rev-vdW-DF2": 0.4, "optB88-vdW": 0.49, "HSE06-D3(BJ)": 0.43, "ωB97M-V": 0.49, "spread": "0.10 eV (20%)"}, "vibrations": "calculated", "log10_prefactor_per_second_at_250_C": 12.5}}}, "inhibitor_on_the_clean_surfaces": {"W(110)": {"cell": "1.48 nm², 84 atoms before the gas, 3×3 k-points and 510 eV", "doubts": ["Some of these results are doubtful; see the notes after them."], "whole_molecule": {"held_by": "1 bond between its N and the face's W", "shortest_distances_Å": {"its N to the face's W": 2.42}, "its_most_stretched_bond": "Si–N, by 6%", "bader_charge_of_the_bound_molecule_e": -0.2, "binding_energy_eV": {"r²SCAN+rVV10": -2.25, "rev-vdW-DF2": -1.9, "optB88-vdW": -2.06, "spread": "0.35 eV (16%)"}, "vibrations": "calculated", "desorption": {"log10_prefactor_per_second_at_250_C": 21.6, "log10_rate_constant_per_second": {"r²SCAN+rVV10": [-5.8, -0.5, 3.0], "rev-vdW-DF2": [-1.6, 2.8, 5.8], "optB88-vdW": [-3.5, 1.3, 4.5], "spread": [4.2, 3.3, 2.8]}}}, "fastest_reaction_by_r²SCAN+rVV10_at_250_C": {"equation": "SiMe₂(nOct)(NMe₂) → C₁₂H₂₈NSi* + H*, by C–H scission", "doubts": ["Some of these results are doubtful; see the notes after them."], "sort": "scission of one of its C–H bonds", "lengths_at_its_top_Å": {"C–H, parting": 1.4}, "bader_charge_of_the_gas's_atoms_at_its_end_e": -1.14, "reaction_energy_eV": {"r²SCAN+rVV10": -3.09, "rev-vdW-DF2": -2.63, "optB88-vdW": -2.69, "spread": "0.46 eV (15%)"}, "vibrations": "calculated", "log10_prefactor_per_second_at_250_C": 12.2, "notes_on_the_results": {"doubts": ["On its path the molecule comes near its periodic image, so the values include that contact.", "Its reaction energy is that of a lower form of the product, to which no way was calculated."]}}, "other_reactions": [{"equation": "SiMe₂(nOct)(NMe₂) → SiC₁₁H₂₆N* + CH₃*", "doubts": ["Some of these results are doubtful; see the notes after them."], "r²SCAN+rVV10": {"reaction_energy_eV": -3.45}, "notes_on_the_results": {"doubts": ["On its path the molecule comes near its periodic image, so the values include that contact.", "Its reaction energy is that of a lower form of the product, to which no way was calculated."]}}, {"equation": "SiMe₂(nOct)(NMe₂) → SiMe₂(nOct)* + NMe₂*", "doubts": ["Some of these results are doubtful; see the notes after them."], "r²SCAN+rVV10": {"reaction_energy_eV": -3.42}, "notes_on_the_results": {"doubts": ["Another proposed path, which might be lower, came to nothing in DFT.", "On its path the molecule comes near its periodic image, so the values include that contact.", "Its reaction energy is that of a lower form of the product, to which no way was calculated."]}}], "notes_on_the_results": {"doubts": ["The bound molecule comes within 2.9 Å of its periodic image, so its energy includes that contact."]}}, "SiO₂": {"cell": "2.90 nm², 202 atoms before the gas, 1×1 k-points and 540 eV", "doubts": ["Some of these results are doubtful; see the notes after them."], "whole_molecule": {"held_by": "1 hydrogen bond between its N and the face's H", "shortest_distances_Å": {"its N to the face's H": 1.51}, "its_most_stretched_bond": "Si–N, by 4%", "bader_charge_of_the_bound_molecule_e": 0.14, "binding_energy_eV": {"r²SCAN+rVV10": -1.35, "rev-vdW-DF2": -1.29, "optB88-vdW": -1.67, "HSE06-D3(BJ)": -1.47, "ωB97M-V": -1.33, "spread": "0.38 eV (28%)"}, "vibrations": "calculated", "desorption": {"log10_prefactor_per_second_at_250_C": 20.0, "log10_rate_constant_per_second": {"r²SCAN+rVV10": [4.8, 7.7, 9.7], "rev-vdW-DF2": [5.5, 8.3, 10.1], "optB88-vdW": [1.0, 4.6, 7.1], "HSE06-D3(BJ)": [3.3, 6.5, 8.7], "ωB97M-V": [5.0, 7.9, 9.8], "spread": [4.5, 3.7, 3.0]}}}, "fastest_reaction_by_r²SCAN+rVV10_at_250_C": {"equation": "O–H* + SiMe₂(nOct)(NMe₂) → O–SiMe₂(nOct)* + HNMe₂", "doubts": ["Its top is the highest structure on the lowest way through all that DFT's search calculated, and may be no true saddle.", "Some of these results are doubtful; see the notes after them."], "sort": "exchange of its NMe₂ with the face's O–H", "lengths_at_its_top_Å": {"O–H, parting": 1.89, "H–N, forming": 1.03, "Si–O, forming": 2.22}, "reaction_energy_with_the_by_product_in_the_gas_eV": {"r²SCAN+rVV10": -1.1, "rev-vdW-DF2": -1.0, "optB88-vdW": -1.26, "HSE06-D3(BJ)": -1.2, "ωB97M-V": -1.14, "spread": "0.26 eV (24%)"}, "the_same_with_the_product_settled_to_a_lower_form_which_the_rates_do_not_use_eV": {"r²SCAN+rVV10": -1.21, "rev-vdW-DF2": -1.09, "optB88-vdW": -1.4, "HSE06-D3(BJ)": -1.31, "ωB97M-V": -1.27, "spread": "0.31 eV (26%)"}, "desorption_barrier_of_the_by_product_eV": {"r²SCAN+rVV10": 0.51, "rev-vdW-DF2": 0.46, "optB88-vdW": 0.67, "HSE06-D3(BJ)": 0.49, "ωB97M-V": 0.55, "spread": "0.21 eV (41%)"}, "vibrations": "calculated", "log10_prefactor_per_second_at_250_C": 11.6, "notes_on_the_results": {"doubts": ["An approximate top stands in for its transition state, so its rate is rough."]}}, "notes_on_the_results": {"doubts": ["The bound molecule comes within 2.9 Å of its periodic image, so its energy includes that contact."]}}}, "inhibitor_layers": {"W(110)": {"form": "a layer of SiC₁₁H₂₆N and CH₃ from SiMe₂(nOct)(NMe₂), held by Si–W and N–W bonds (SiMe₂(nOct)(NMe₂) → SiC₁₁H₂₆N* + CH₃*)", "molecules_in_the_cell": 2, "molecules_per_nm2": 1.3, "height_Å": 7.8, "bonds_to_the_face_of_its_largest_fragment": {"Si–W": {"for_each_molecule": 2.5, "mean_Å": 2.74}, "N–W": {"for_each_molecule": 1.0, "mean_Å": 2.27}}, "share_of_the_face_hidden_from_above": 0.95, "widest_opening_from_above_Å": 1.2, "widest_opening_with_one_missing_Å": 4.1, "energy_of_adding_the_first_eV": {"r²SCAN+rVV10": -3.66, "rev-vdW-DF2": -3.14, "optB88-vdW": -3.07, "spread": "0.59 eV (16%)"}, "loss_by_heat": {"equation": "C₁₁H₂₆NSi* → C₈H₁₇* + C₃H₉NSi*", "doubts": ["Only the scission of one of each molecule's Si–C bonds was searched. Its other bonds may part far sooner.", "Some of these results are doubtful; see the notes after them."], "reaction_energy_eV": {"r²SCAN+rVV10": -0.14, "rev-vdW-DF2": -0.09, "optB88-vdW": 0.03, "spread": "0.17 eV (121%)"}, "vibrations": "estimated", "log10_rate_of_crossing_its_top_per_molecule_per_second": {"r²SCAN+rVV10": [5.6, 7.1, 8.1], "rev-vdW-DF2": [5.9, 7.4, 8.4], "optB88-vdW": [5.4, 6.9, 8.0], "spread": [0.5, 0.5, 0.4]}, "notes_on_the_results": {"doubts": ["By r²SCAN+rVV10 at 250 °C its product mostly falls back, so its rate of crossing is an upper limit on its decomposing by this path.", "Its top has no imaginary vibration among the atoms that were moved, so it's very flat, or needs more of the face to move.", "Its saddle is very loose, or another motion's.", "In C₁₁H₂₆NSi* → C₈H₁₇* + C₃H₉NSi* nothing was followed to the gas. Its products lie where the path ended, which may be far above their lowest places. So the molecule may decompose nearly as fast as it crosses that top."]}}, "loss_by_H₂O": {"equation": "C₁₁H₂₆NSi* + H₂O → C₁₁H₂₇NOSi + H*", "doubts": ["Some of these results are doubtful; see the notes after them."], "reaction_energy_with_the_by_product_in_the_gas_eV": {"r²SCAN+rVV10": 1.11, "rev-vdW-DF2": 0.98, "optB88-vdW": 1.14, "spread": "0.16 eV (14%)"}, "vibrations": "calculated", "log10_rate_per_molecule_per_second": {"r²SCAN+rVV10": [-9.6, -7.4, -5.8], "rev-vdW-DF2": [-10.6, -8.2], "optB88-vdW": [-10.8, -8.3, -6.6]}, "notes_on_the_results": {"doubts": ["On its path the molecule comes near its periodic image, so the values include that contact.", "The layer is crowded, in that its weakest molecule gains 0.8 eV less than a lone one in r²SCAN+rVV10. Any one molecule's loss can relieve that, so a fast loss may only thin the layer."]}}}, "SiO₂": {"form": "a layer of SiC₁₀H₂₃ from SiMe₂(nOct)(NMe₂), held by Si–O bonds, in place of some of the face's H (SiMe₂(nOct)(NMe₂) + H* → SiC₁₀H₂₃* + C₂H₇N)", "molecules_in_the_cell": 4, "molecules_per_nm2": 2.8, "height_Å": 10.0, "bonds_to_the_face": {"Si–O": {"for_each_molecule": 1.0, "mean_Å": 1.67}}, "share_of_the_face_hidden_from_above": 0.99, "widest_opening_from_above_Å": 0.6, "widest_opening_with_one_missing_Å": 3.1, "face's_protons_left_in_the_cell": {"O–H": 2}, "energy_of_adding_the_first_eV": {"r²SCAN+rVV10": -1.47, "rev-vdW-DF2": -1.38, "optB88-vdW": -1.76, "HSE06-D3(BJ)": -1.64, "ωB97M-V": -1.55, "spread": "0.38 eV (26%)"}, "loss_by_heat": {"equation": "C₁₀H₂₃OSi* + H* → C₁₀H₂₄OSi", "doubts": ["Some of these results are doubtful; see the notes after them."], "reaction_energy_with_the_by_product_in_the_gas_eV": {"r²SCAN+rVV10": 3.26, "rev-vdW-DF2": 3.15, "optB88-vdW": 3.68, "HSE06-D3(BJ)": 3.35, "ωB97M-V": 3.38, "spread": "0.53 eV (16%)"}, "vibrations": "calculated", "log10_rate_per_molecule_per_second": {"r²SCAN+rVV10": [-17.4, -10.2, -5.4], "rev-vdW-DF2": [-16.1, -9.2, -4.6], "optB88-vdW": [-22.4, -14.2, -8.7], "HSE06-D3(BJ)": [-18.4, -11.0, -6.1], "ωB97M-V": [-18.9, -11.4, -6.3], "spread": [6.3, 5.0, 4.1]}, "notes_on_the_results": {"doubts": ["Its saddle is that of one stage of the reaction, and wasn't joined to the reactants and the product, so a higher one may lie on the way.", "The step C₁₀H₂₃OSi* + H* → C₁₀H₂₄OSi uses up a cell's 2 remaining acidic H, so by itself it can take at most 2 of its 4 molecules, and only thins the layer.", "The layer is crowded, in that its weakest molecule gains 0.5 eV less than a lone one in r²SCAN+rVV10. Any one molecule's loss can relieve that, so a fast loss may only thin the layer."]}}, "loss_by_H₂O": {"equation": "C₁₀H₂₃Si* + H₂O → C₁₀H₂₄OSi + H*", "doubts": ["Some of these results are doubtful; see the notes after them."], "reaction_energy_with_the_by_product_in_the_gas_eV": {"r²SCAN+rVV10": 1.02, "rev-vdW-DF2": 1.03, "optB88-vdW": 1.6, "HSE06-D3(BJ)": 1.19, "ωB97M-V": 1.29, "spread": "0.58 eV (57%)"}, "vibrations": "calculated", "log10_rate_per_molecule_per_second": {"r²SCAN+rVV10": [-11.6, -9.3, -7.7], "rev-vdW-DF2": [-12.2, -9.7, -8.0], "optB88-vdW": [-11.9, -9.5, -7.9], "HSE06-D3(BJ)": [-13.7, -10.9, -9.1], "ωB97M-V": [-12.2, -9.7, -8.1], "spread": [2.1, 1.6, 1.4]}, "notes_on_the_results": {"doubts": ["The layer is crowded, in that its weakest molecule gains 0.5 eV less than a lone one in r²SCAN+rVV10. Any one molecule's loss can relieve that, so a fast loss may only thin the layer."]}}}}, "precursor_on_a_full_layer": {"W(110)": {"note": "These take the layer as given, though r²SCAN+rVV10 doesn't show it to stay at 150 or 250 or 350 °C.", "cell": "1.48 nm², with 170 atoms in the slab and its layer, 2×2 k-points and a cutoff of 510 eV", "doubts": ["Some of these results are doubtful; see the notes after them."], "not_searched": ["The products of an attack at the N that anchors the inhibitor, with a ligand going to the face's W didn't keep their bonds as DFT relaxed them."], "whole_molecule": {"held_by": "no bond or hydrogen bond, going by distances", "shortest_distances_Å": {"its Hf to an inhibitor's H": 2.55}, "height_of_its_Hf_above_the_undisturbed_layer's_highest_heavy_atom_Å": -0.5, "bader_charge_of_the_bound_molecule_e": -0.03, "binding_energy_eV": {"r²SCAN+rVV10": -0.54, "rev-vdW-DF2": -0.48, "optB88-vdW": -0.76, "spread": "0.28 eV (52%)"}, "vibrations": "estimated", "desorption": {"log10_prefactor_per_second_at_250_C": 16.5, "log10_rate_constant_per_second": {"r²SCAN+rVV10": [11.4, 12.4, 13.0], "rev-vdW-DF2": [12.1, 13.0, "at once"], "optB88-vdW": [8.8, 10.3, 11.3], "spread": [3.3, 2.7, null]}}}, "notes_on_the_results": {"doubts": ["The whole precursor also has a lower state between the inhibitors. In r²SCAN+rVV10 it lies at -1.51 eV from the gas, and a held structure on that way in at +0.11. The rates don't wait in it, and so may be too high where it's cool."]}}, "SiO₂": {"cell": "1.45 nm², with 233 atoms in the slab and its layer, 1×1 k-points and a cutoff of 540 eV", "whole_molecule": {"held_by": "no bond or hydrogen bond, going by distances", "shortest_distances_Å": {"its Hf to an inhibitor's H": 3.43}, "height_of_its_Hf_above_the_undisturbed_layer's_highest_heavy_atom_Å": -2.6, "bader_charge_of_the_bound_molecule_e": 0.01, "binding_energy_eV": {"r²SCAN+rVV10": -0.66, "rev-vdW-DF2": -0.57, "optB88-vdW": -0.82, "HSE06-D3(BJ)": -0.78, "ωB97M-V": -0.74, "spread": "0.25 eV (38%)"}, "vibrations": "estimated", "desorption": {"log10_prefactor_per_second_at_250_C": 16.5, "log10_rate_constant_per_second": {"r²SCAN+rVV10": [10.0, 11.2, 12.1], "rev-vdW-DF2": [11.0, 12.1, 12.8], "optB88-vdW": [8.0, 9.7, 10.7], "HSE06-D3(BJ)": [8.5, 10.0, 11.1], "ωB97M-V": [9.0, 10.4, 11.4], "spread": [3.0, 2.4, 2.1]}}}, "fastest_reaction_by_r²SCAN+rVV10_at_250_C": {"equation": "O–H* + HfCl₄ → O–HfCl₃* + HCl", "sort": "exchange of its Cl with the face's O–H", "lengths_at_its_top_Å": {"O–H, parting": 1.6, "H–Cl, forming": 1.35, "Hf–O, forming": 2.07}, "reaction_energy_with_the_by_product_in_the_gas_eV": {"r²SCAN+rVV10": 0.98, "rev-vdW-DF2": 1.28, "optB88-vdW": 1.03, "HSE06-D3(BJ)": 0.97, "ωB97M-V": 0.62, "spread": "0.66 eV (67%)"}, "desorption_barrier_of_the_by_product_eV": "The products lie under 0.1 eV higher apart than where the path ended, which may be a strained state.", "vibrations": "from the clean face and estimated", "log10_prefactor_per_second_at_250_C": 11.6}, "other_reactions": [{"equation": "O–[C₁₀H₂₃Si]* + HfCl₄ → O–HfCl₃* + [C₁₀H₂₃Si]Cl, where the inhibitor's group is in square brackets", "doubts": ["Some of these results are doubtful; see the notes after them."], "r²SCAN+rVV10": {"reaction_energy_with_the_by_product_in_the_gas_eV": 0.83}, "notes_on_the_results": {"doubts": ["Its saddle wasn't followed down to the reactants and the products."]}}]}}, "precursor_on_a_layer_with_one_molecule_missing": {"W(110)": {"note": "These take the layer as given, though r²SCAN+rVV10 doesn't show it to stay at 150 or 250 or 350 °C.", "cell": "1.48 nm², with 127 atoms in the slab and its layer, 2×2 k-points and a cutoff of 510 eV", "not_searched": ["No further reaction was searched, since in the learned potential the precursor reacts freely with the face itself."], "whole_molecule": {"held_by": "bonding of its Hf to the face's W and bonding of its Cl to the face's W", "shortest_distances_Å": {"its Cl to the face's W": 2.55, "its Hf to the face's W": 2.8}, "height_of_its_Hf_above_the_undisturbed_layer's_highest_heavy_atom_Å": -1.3, "bader_charge_of_the_bound_molecule_e": -0.79, "binding_energy_eV": {"r²SCAN+rVV10": -2.61, "rev-vdW-DF2": -2.23, "optB88-vdW": -2.26, "spread": "0.38 eV (15%)"}, "vibrations": "estimated", "desorption": {"log10_prefactor_per_second_at_250_C": 18.3, "log10_rate_constant_per_second": {"r²SCAN+rVV10": [-12.0, -6.2, -2.3], "rev-vdW-DF2": [-7.6, -2.6, 0.7], "optB88-vdW": [-7.9, -2.8, 0.5], "spread": [4.4, 3.6, 3.0]}}}, "fastest_reaction_by_r²SCAN+rVV10_at_250_C": {"equation": "HfCl₄ → its products* (Hf–Cl parted)", "doubts": ["Some of these results are doubtful; see the notes after them."], "sort": "the reaction of a pose as DFT relaxed it", "reaction_energy_eV": {"r²SCAN+rVV10": -2.78, "rev-vdW-DF2": -2.43, "optB88-vdW": -2.4, "spread": "0.38 eV (14%)"}, "vibrations": "estimated", "notes_on_the_results": {"doubts": ["No barrier was found on the path to its product, so its rate is an upper limit.", "That nothing hinders its way from the gas is the learned potential's finding alone."]}}, "other_reactions": [{"equation": "HfCl₄ → HfCl₃* + Cl*", "r²SCAN+rVV10": {"reaction_energy_eV": -2.87}, "notes_on_the_results": {"doubts": ["At 250 °C its product mostly falls back."]}}]}, "SiO₂": {"cell": "1.45 nm², with 200 atoms in the slab and its layer, 1×1 k-points and a cutoff of 540 eV", "whole_molecule": {"held_by": "bonding of its Hf to the face's O", "shortest_distances_Å": {"its Hf to the face's O": 2.25}, "height_of_its_Hf_above_the_undisturbed_layer's_highest_heavy_atom_Å": -5.9, "bader_charge_of_the_bound_molecule_e": -0.06, "binding_energy_eV": {"r²SCAN+rVV10": -0.96, "rev-vdW-DF2": -0.73, "optB88-vdW": -0.95, "HSE06-D3(BJ)": -1.08, "ωB97M-V": -1.07, "spread": "0.35 eV (36%)"}, "vibrations": "estimated", "desorption": {"log10_prefactor_per_second_at_250_C": 17.5, "log10_rate_constant_per_second": {"r²SCAN+rVV10": [6.1, 8.3, 9.7], "rev-vdW-DF2": [8.8, 10.5, 11.6], "optB88-vdW": [6.2, 8.4, 9.8], "HSE06-D3(BJ)": [4.7, 7.2, 8.8], "ωB97M-V": [4.8, 7.3, 8.9], "spread": [4.1, 3.3, 2.8]}}}, "other_reactions": [{"equation": "O–[C₁₀H₂₃Si]* + HfCl₄ → O–HfCl₃* + [C₁₀H₂₃Si]Cl, where the inhibitor's group is in square brackets", "doubts": ["Some of these results are doubtful; see the notes after them."], "r²SCAN+rVV10": {"reaction_energy_with_the_by_product_in_the_gas_eV": 0.57}, "notes_on_the_results": {"doubts": ["Its saddle wasn't followed down to the reactants and the products.", "The search met a form of the layer that lies 0.50 eV below the one that it was given, and its energies count from that."]}}], "notes_on_the_results": {"doubts": ["The search met a form of the layer that lies 0.50 eV below the one that it was given, and its energies count from that."]}}}, "comparison": {"about": "These are calculated steps on ideal slabs, and no forecast of whether or where a film grows, even where the methods agree. A rule that we built on such steps called 22 of 50 published cases of selective deposition rightly (44%), where always saying “no selectivity” gets 25. What follows comes from the same states as the rates above. The precursor's uptake is how often an empty site gains it for at least a second. Where the bound molecule stays that long, every collision is assumed to count, less any that a calculated saddle before that state turns back. Otherwise it's the collisions times the chance of its likeliest reaction that leaves its central atom there. It has a range where a product can fall back or carry that atom off, or where the whole molecule, if it ignored its neighbours, would fill most sites but leaves within a second, as the further step that uses that state up takes a second or no time. Where r²SCAN+rVV10 has a by-product leave within that second, its calculated exit is the further step, and gives no range. By our own criterion the inhibitor stays where a lone molecule takes the layer's form within 100 s at 100 Pa, and then can't return to the gas within a second. A form that loses an H to a metal, or an acidic one to a bare metallic nitride's N or a metal's adsorbed O (whose hop to the metal is assumed), stays instead unless it's over 0.2 eV uphill in free energy, with that H adsorbed or gone as H₂ at 0.1 Pa, and always where we lack the H's energy. The layer is then taken to be complete, unless heat removes one of its molecules, or takes one over the top of a scission on a metal (other than a β hydrogen's), within a second, which may only thin it, and the precursor then has no rate. Nor has it where a form that wouldn't last crosses such a top, or loses one of two fragments other than H, sooner than it returns to the gas. Otherwise, where no form stays the surface is taken to be clean, though a few molecules may still break there, and where only another form does, whose layer wasn't calculated, the precursor has no rate. A layer is full by our own cut-off on what a further molecule gains, and a missing molecule's site is as it was before the inhibitor came. Further bonds, cross-links and reactions of a molecule's leftover ligands are left out, and only a few sorts of loss were searched. A form that has given off a by-product is assumed not to return, though on a hydroxylated oxide it might, by taking a neighbouring OH's proton.", "the_inhibitor's_fate": {"W(110)": {"note": "These leave out a possible way of decomposing, which wasn't searched.", "r²SCAN+rVV10": ["thins or decomposes", "thins or decomposes", "thins or decomposes"], "rev-vdW-DF2": ["thins or decomposes", "thins or decomposes", "thins or decomposes"], "optB88-vdW": ["thins or decomposes", "thins or decomposes", "thins or decomposes"]}, "SiO₂": {"r²SCAN+rVV10": ["stays", "stays", "stays"], "rev-vdW-DF2": ["stays", "stays", "stays"], "optB88-vdW": ["stays", "stays", "stays"], "HSE06-D3(BJ)": ["stays", "stays", "stays"], "ωB97M-V": ["stays", "stays", "stays"]}}, "log10_of_the_precursor's_uptake_on_W(110)_over_that_on_SiO₂": {"without the inhibitor": {"r²SCAN+rVV10": [0.0, 0.0, 0.0], "rev-vdW-DF2": [0.1, 0.4, 1.0], "optB88-vdW": [0.0, 0.0, 0.1], "spread": [0.1, 0.4, 1.0]}}, "at_250_C": {"the inhibitor": "By r²SCAN+rVV10, on W(110) the inhibitor thins or decomposes, and on SiO₂ it stays. On W(110) heat breaks up a better-held molecule of the layer in very roughly 10^-7 s (C₁₁H₂₆NSi* → C₈H₁₇* + C₃H₉NSi*, -0.1 eV), though its fragments may rejoin. What that leaves can differ from the calculated gap. On W(110) the layer's form comes from a reaction in which its Si–C bond parts, but a lone molecule mostly reacts by scission of one of its C–H bonds, from which no way to that form was calculated. On SiO₂ the inhibitor's own barrier is rough, as its top is no saddle. On SiO₂ one more molecule would still lower the free energy, by up to 0.5 eV, so a real layer may be denser, and may block better.", "without the inhibitor": "By r²SCAN+rVV10, on W(110) the precursor binds by 3.1 eV and stays, and is assumed to be taken up at every collision, which is an upper limit, as any barrier on its way in is left out. On SiO₂ the precursor is taken up by reacting (O–H* + HfCl₄ → O–HfCl₃* + HCl), at about 10^4 s⁻¹. Its calculated uptake is within tenfold on the two by all 3 methods. It's over 1 s⁻¹ on both by all 3 methods."}}}